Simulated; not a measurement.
{"formula": "CuInSiS4", "space_group": "I-4", "property": "Bader charges", "method": {"name": "r²SCAN, with Bader's analysis of the density", "program": "our DFT code", "known_error": "In our tests on over 100 crystals, our DFT code's and VASP's mean charges of an element differed by 0.01 e in the median, and by about 0.3 e at most, in perchlorates, where our DFT code's match a calculation with all the electrons."}, "notes": ["A Bader charge is not an oxidation state: in a salt it's usually smaller, and in an alloy it also counts how the atoms share the space.", "Our own script averages the atoms' charges, and gives any maximum of the density on a bond between two like atoms of a non-metal or metalloid to those atoms.", "The remaining notes are on the crystal's structure and ground state.", "r²SCAN puts Cu's and Ag's filled d levels too high, so such a compound's gap is typically 0.6 to 1.1 eV too narrow, and can close."], "structure": {"cell": {"a": 5.597, "c": 9.74}, "sites": [["Cu", "2a", 0, 0, 0], ["In", "2b", 0, 0, 0.5], ["Si", "2c", 0, 0.5, 0.25], ["S", "8g", 0.2167, 0.2547, 0.1375]], "relaxed_in": "r²SCAN", "starting_structure": "a calculated one, made by putting other elements into a structure from the Materials Project or the Crystallography Open Database and relaxing it with the learned potential PET-OMat"}, "values": {"mean_charges_e": {"Cu": 0.55, "In": 1.35, "Si": 2.67, "S": -1.14}, "mean_basin_volumes_Å3": {"Cu": 14.1, "In": 18.6, "Si": 5.8, "S": 28.5}}, "ground_state": {"method": "r²SCAN", "program": "our DFT code", "energy_above_hull_meV_per_atom": 0, "magnetic_order": "none"}, "run_times": {"this_property": ["Our DFT code, r²SCAN single point with Bader charges (7 atoms, 245 k-points): 8 s on 4 vCPUs (AMD EPYC)."]}}